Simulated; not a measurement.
{"formula": "K5Y2Si4O13F", "space_group": "P2_1/m", "property": "point defect", "of": {"defect": "F vacancy"}, "method": {"name": "HSE06 supercell at one k-point, with the atoms held where r²SCAN left them after a search in PBEsol, and corrected for its size", "program": "VASP 6.6.1, with our DFT code for the band gap and the permittivities, and pydefect 0.10.1 for the correction", "known_error": "Seven anion vacancies' levels were 0.5 eV from measured ones on average."}, "notes": ["Charges from +1 to −1 were calculated, in a supercell of 100 atoms whose images lie 9.2 Å apart. There, at one mean-value k-point, away from Γ, VASP relaxed six defect structures with PBEsol, and then, with r²SCAN, the best at each charge that the defect held. A relaxation stops, often at its first step in the second functional, once it is predicted to gain under 4 meV more in the first or 8 meV in the second, and that gain is counted. One that runs out of steps may have up to 50 meV left. The size correction (after Kumagai and Oba) uses a static permittivity of 8.1 to 11.4 by axis.", "The remaining notes are on the crystal's structure and ground state.", "The gap in r²SCAN is typically 20 to 30% too narrow, by our tests."], "caution": "Some of these results are doubtful; see the notes after them.", "values": {"host_band_gap_eV": 6.17, "stable_charges": [1, 0, -1], "further_charges_may_be_stable": true, "transition_levels": [{"charges": "+1/0", "above_valence_band_eV": 4.21, "below_conduction_band_eV": 1.96}, {"charges": "0/-1", "above_valence_band_eV": 5.66, "below_conduction_band_eV": 0.52}]}, "structure": {"cell": {"a": 7.145, "b": 5.779, "c": 17.972, "beta": 92.45}, "sites": [["K", "2e", 0.0246, 0.25, 0.2502], ["K", "2e", 0.2932, 0.25, 0.6838], ["K", "2e", 0.2984, 0.25, 0.4949], ["K", "2e", 0.6284, 0.25, 0.8049], ["K", "2e", 0.7687, 0.25, 0.0107], ["Y", "2e", 0.0944, 0.25, 0.8691], ["Y", "2e", 0.8303, 0.25, 0.6099], ["Si", "2e", 0.2129, 0.25, 0.0766], ["Si", "2e", 0.4615, 0.25, 0.3261], ["Si", "2e", 0.5836, 0.25, 0.168], ["Si", "2e", 0.8362, 0.25, 0.4166], ["O", "2e", 0.1806, 0.25, 0.9865], ["O", "2e", 0.431, 0.25, 0.2343], ["O", "2e", 0.446, 0.25, 0.0917], ["O", "2e", 0.6891, 0.25, 0.3413], ["O", "2e", 0.7195, 0.25, 0.4921], ["O", "4f", 0.0441, 0.5161, 0.5929], ["O", "4f", 0.1268, 0.0179, 0.1126], ["O", "4f", 0.2931, 0.5173, 0.8283], ["O", "4f", 0.3739, 0.0146, 0.3558], ["F", "2e", 0.9592, 0.25, 0.742]], "relaxed_in": "r²SCAN", "starting_structure": "a calculated one from the Materials Project"}, "ground_state": {"method": "r²SCAN", "program": "our DFT code", "energy_above_hull_meV_per_atom": 0, "magnetic_order": "none"}, "notes_on_the_results": {"notes": ["VASP then ran HSE06 on three of the defect's structures and on the perfect cell, with the atoms held. Those are the states that were stable in r²SCAN or might become so, and the hybrid hasn't tested any other charge. The valence-band top is the perfect cell's highest level, moved by r²SCAN's step from its k-point to the true top, and the gap of 6.2 eV is HSE06's by our DFT code.", "As the Fermi level rises through the gap, the defect's charge goes from +1 to 0, then −1. (+1/0) lies 4.21 eV above the valence-band top and 1.96 eV below the conduction-band bottom. (0/−1) lies 5.66 eV above the valence-band top and 0.52 eV below the conduction-band bottom.", "Counting from the valence-band top, the study from r²SCAN's energies, in the same gap, has (+1/0) at 4.15 eV; (0/−1) at 5.66 eV.", "At a charge of +1, its 2 nearest Y (at first 2.44 to 2.51 Å away) move about 0.25 Å outwards, and its 4 nearest K (at first 2.65 to 2.90 Å away) move about 0.15 Å outwards. At a charge of 0, with one unpaired electron and 78% of the atoms' spin on two Y and three K, its 2 nearest Y (at first 2.44 to 2.51 Å away) move about 0.1 Å outwards, and its 4 nearest K (at first 2.65 to 2.90 Å away) move about 0.05 Å outwards. At a charge of −1, its 2 nearest Y (at first 2.44 to 2.51 Å away) move by under 0.05 Å on average, and its 4 nearest K (at first 2.65 to 2.90 Å away) move about 0.05 Å outwards.", "The study in r²SCAN has these doubts, which the hybrid hasn't tested. With the Fermi level at the conduction-band bottom, O on F's site and a distant vacancy of O together cost 0.7 eV less, so there this vacancy may turn into such a pair.", "HSE06 often makes so wide a gap too narrow, by a few tenths of an eV or, in the widest, by over 2 eV, so levels may lie further from one edge or both than is given, and one just inside the true gap may be missed."]}, "run_times": {"this_property": ["Our DFT code, r²SCAN single point (50 atoms, 12 k-points): 25 s on 4 vCPUs (AMD EPYC).", "Our DFT code, HSE06 single point (50 atoms, 8 k-points): 61 s on 32 vCPUs (AMD EPYC).", "Our DFT code, r²SCAN single point with band energies (50 atoms, 24 k-points, bands at 4 k-points): 12 s on 16 vCPUs (AMD EPYC).", "Our DFT code, r²SCAN DFPT Γ-point phonons, permittivity and Born charges with their ground state (50 atoms, 12 k-points, further k-points of its own for the field's response): 2.6 min on 16 vCPUs (AMD EPYC).", "pydefect, finite-size charge corrections, 7 runs: 2 to 3 s each on 4 vCPUs, summing to 15 s.", "Its runs, timed or not, include those on the perfect crystal, and the semilocal search for the defect's structures."]}}